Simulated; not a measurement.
{"formula": "La6Pt3Ag", "space_group": "P2_1/m", "property": "relaxed structure and formation energy", "method": {"name": "r²SCAN", "program": "our DFT code", "known_error": "On alloys and other crystals with few anions or none in our tests, it missed measured formation enthalpies by 0.05 eV per atom and volumes by 1.5% on average. Its competing phases and elements may have used any of our builds. Put on one zero, their energies agreed within 0.13 meV per atom in nine of ten, but about one magnetic run in fifty ended in another state."}, "notes": ["A learned potential took the relaxation's first steps, and DFT finished it. No distortion of lower symmetry was looked for, except any that an order of spins or orbitals brings, so the crystal may be unstable against one.", "The values with spin–orbit coupling rest on a further run, with no atom moved and the spins started along c. All the others leave it out. In our tests on six compounds, our DFT code and VASP differed by 0.01 eV per atom on average in the coupling's effect on the formation energy.", "The hull is built from a list of measured and predicted phases of these elements, in the same method. Most of those were relaxed by a learned potential and then loosely by DFT, which in a few left the potential's cell as it was.", "In our tests the cohesive energies of 22 transition metals missed by 0.4 eV per atom on average, and a compound carries its elements' errors in proportion.", "The states at the Fermi level are averaged over about 0.1 eV.", "A label such as La1 counts that element's sites, in the structure's order.", "The formation energy is relative to double hcp La, fcc Pt and fcc Ag.", "Our list of phases has no other structure of this formula, so none was compared."], "caution": "Some of these results are doubtful; see the notes after them.", "structure": {"cell": {"a": 12.319, "b": 4.272, "c": 12.959, "beta": 111.81}, "sites": [["La", "2e", 0.0541, 0.25, 0.3913], ["La", "2e", 0.2406, 0.25, 0.7801], ["La", "2e", 0.4061, 0.25, 0.5635], ["La", "2e", 0.445, 0.25, 0.1057], ["La", "2e", 0.7449, 0.25, 0.7479], ["La", "2e", 0.9142, 0.25, 0.0629], ["Pt", "2e", -0.0009, 0.25, 0.7762], ["Pt", "2e", 0.4235, 0.25, 0.3375], ["Pt", "2e", 0.668, 0.25, 0.0515], ["Ag", "2e", 0.7938, 0.25, 0.4252]], "relaxed_in": "r²SCAN", "before_relaxation": {"source": "a calculated one from the Alexandria database", "space_group": "P2_1/m", "cell": {"a": 12.351, "b": 4.295, "c": 12.862, "beta": 111.56}, "sites": [["La", "2e", 0.0506, 0.25, 0.39], ["La", "2e", 0.2421, 0.25, 0.7807], ["La", "2e", 0.4064, 0.25, 0.565], ["La", "2e", 0.4452, 0.25, 0.1083], ["La", "2e", 0.7478, 0.25, 0.7417], ["La", "2e", 0.9099, 0.25, 0.0595], ["Pt", "2e", 0.0024, 0.25, 0.7797], ["Pt", "2e", 0.4221, 0.25, 0.3388], ["Pt", "2e", 0.6661, 0.25, 0.0509], ["Ag", "2e", 0.7933, 0.25, 0.4269]]}}, "values": {"formation_energy_eV_per_atom": -0.81, "energy_above_hull_meV_per_atom": 57, "cohesive_energy_eV_per_atom": 5.16, "band_gap_eV": 0.0, "states_at_fermi_level_per_eV_per_atom": 1.0, "unenhanced_sommerfeld_coefficient_mJ_per_K2_per_mol_of_atoms": 2.35, "density_g_per_cm3": 8.01, "volume_Å3_per_atom": 31.66, "magnetic_order": "ferromagnetic", "kind_of_order_is_decided_in_this_method": true, "net_moment_μB_per_formula_unit": 0.36, "formation_energy_with_spin_orbit_eV_per_atom": -0.794, "band_gap_with_spin_orbit_eV": 0.0, "states_at_fermi_level_with_spin_orbit_per_eV_per_atom": 0.99, "dimensions_of_bonding": 3, "is_polar": false, "nearest_neighbours_Å": {"La–Pt": 2.9, "La–Ag": 3.23}, "neighbours": {"La1": "2 Pt at 2.94 Å and 3 Ag (2 at 3.23 and 1 at 3.39 Å)", "La2": "3 Pt at 2.96 Å, 2 Ag at 3.31 Å and 10 La at 3.90 to 4.27 Å", "La3": "3 Pt (2 at 2.93 and 1 at 3.01 Å), 2 Ag at 3.30 Å and 5 La at 3.93 to 4.07 Å", "La4": "4 Pt (2 at 2.92, 1 at 3.08 and 1 at 3.11 Å)", "La5": "3 Pt (2 at 2.90 and 1 at 3.01 Å) and 1 La at 3.83 Å", "La6": "3 Pt (2 at 2.90 and 1 at 2.98 Å) and 6 La at 3.78 to 3.95 Å", "Pt1 and Pt2": "6 La at 2.90 to 3.11 Å [octahedron, angles 83 to 100°]", "Pt3": "6 La at 2.92 to 3.08 Å [octahedron, angles 82 to 104°]", "Ag": "7 La at 3.23 to 3.39 Å"}, "lowest_mixture_of_other_formulas": [{"formula": "La7Pt3", "space_group": "P6_3mc", "share_of_atoms": 0.444, "formation_energy_eV_per_atom": -0.844, "structure_is_from": "the Materials Project"}, {"formula": "La2PtAg", "space_group": "P2_1/m", "share_of_atoms": 0.4, "formation_energy_eV_per_atom": -0.792, "structure_is_by_analogy": true}, {"formula": "La4Pt3", "space_group": "R-3c", "share_of_atoms": 0.156, "formation_energy_eV_per_atom": -1.126, "structure_is_from": "Alexandria"}], "energy_above_that_mixture_meV_per_atom": 57}, "notes_on_the_results": {"notes": ["DFT often gives a metal weak moments that the real one lacks, so this one's may not be real."]}, "run_times": {"relaxation_and_ground_state": ["The learned potential PET-MAD, first guess at the structure, which DFT may not use (20 atoms): 12 s on 4 vCPUs (AMD EPYC).", "Our DFT code, r²SCAN single point (20 atoms, 18 k-points, spin-polarised): 3.2 min on 4 vCPUs (Intel Xeon).", "Our DFT code, r²SCAN single point, 12 runs (20 atoms): from 7 s (56 k-points, light settings) to 3.6 min (56 k-points, spin-polarised, light settings) on 16 vCPUs, summing to 17 min.", "Our DFT code, r²SCAN relaxation (20 atoms, 70 k-points, spin-polarised, 7 steps): 1.7 min on 16 vCPUs (AMD EPYC).", "Our DFT code, r²SCAN single point with band energies (20 atoms, 144 k-points, bands at 117 k-points, spin-polarised): 5.7 min on 16 vCPUs (Intel Xeon).", "Our DFT code, r²SCAN single point with density of states (20 atoms, 36 k-points, 288-point k-mesh for the density of states, spin-polarised): 3.5 min on 16 vCPUs (Intel Xeon).", "Our DFT code, r²SCAN+SOC single point with density of states (20 atoms, 36 k-points, 288-point k-mesh for the density of states): 12 min on 16 vCPUs (Intel Xeon).", "Together these used 11 vCPU-hours."]}}